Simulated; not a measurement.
{"formula": "LaGdH2Cl4", "space_group": "P-6m2", "property": "relaxed structure and formation energy", "method": {"name": "r²SCAN+rVV10", "program": "dft", "known_error": "On layered crystals in our tests, it missed measured formation enthalpies by 0.08 eV per atom and volumes by 1.9% on average. Its competing phases and elements may have used any of our builds. Put on one zero, their energies agreed within 0.13 meV per atom in nine of ten, but about one magnetic run in fifty ended in another state."}, "notes": ["A learned potential took the relaxation's first steps, and DFT finished it. No distortion of lower symmetry was looked for, except any that an order of spins or orbitals brings, so the crystal may be unstable against one.", "The hull is built from a list of measured and predicted phases of these elements, in the same method. Most of those were relaxed by a learned potential and then loosely by DFT, which in a few left the potential's cell as it was.", "The formation energy leaves out zero-point energy, which matters with so much hydrogen.", "A label such as H1 counts that element's sites, in the structure's order.", "Our list of phases has no other structure of this formula, so none was compared.", "Its gap is called direct or indirect in the zone of the magnetic cell, which is 4 times as large as the crystal's primitive cell and folds its bands.", "The gap of a halide in r²SCAN+rVV10 is typically 25 to 35% too narrow, by our tests.", "r²SCAN+rVV10 can choose the wrong magnetic order, or give one to a crystal that really has none."], "values": {"formation_energy_eV_per_atom": -2.109, "energy_above_hull_meV_per_atom": 32, "cohesive_energy_eV_per_atom": 4.41, "band_gap_eV": 3.63, "gap_is_direct": true, "least_direct_gap_eV": 3.63, "density_g_per_cm3": 4.28, "volume_Å3_per_atom": 21.35, "magnetic_order": "antiferromagnetic", "kind_of_order_is_decided_in_this_method": true, "net_moment_μB_per_formula_unit": 0.0, "dimensions_of_bonding": 2, "is_polar": false, "nearest_neighbours_Å": {"Gd–H": 2.26, "La–H": 2.26, "Gd–Cl": 2.84, "La–Cl": 2.9}, "neighbours": {"La": "3 H at 2.26 Å and 6 Cl at 2.90 Å", "Gd": "3 H at 2.26 Å and 6 Cl at 2.84 Å", "H1": "3 La at 2.26 Å", "H2": "3 Gd at 2.26 Å", "Cl1": "3 Gd at 2.84 Å", "Cl2": "3 La at 2.90 Å"}, "shortest_distances_of_other_pairs_Å": {"La–La": 3.91, "Gd–Gd": 3.91}, "lowest_mixture_of_other_formulas": [{"formula": "LaCl3", "space_group": "P6_3/m", "share_of_atoms": 0.5, "formation_energy_eV_per_atom": -2.871, "structure_is_from": "the Materials Project"}, {"formula": "GdH2Cl", "space_group": "R-3m", "share_of_atoms": 0.5, "formation_energy_eV_per_atom": -1.411, "structure_is_by_analogy": true}], "energy_above_that_mixture_meV_per_atom": 32}, "structure": {"cell": {"a": 3.911, "c": 12.896}, "sites": [["La", "1a", 0, 0, 0], ["Gd", "1b", 0, 0, 0.5], ["H", "1c", "1/3", "2/3", 0], ["H", "1f", "2/3", "1/3", 0.5], ["Cl", "2h", "1/3", "2/3", 0.3669], ["Cl", "2i", "2/3", "1/3", 0.1416]], "relaxed_in": "r²SCAN+rVV10", "before_relaxation": {"source": "a calculated one from the Open Quantum Materials Database", "space_group": "P-6m2", "cell": {"a": 3.913, "c": 13.287}, "sites": [["La", "1a", 0, 0, 0], ["Gd", "1b", 0, 0, 0.5], ["H", "1c", "1/3", "2/3", 0], ["H", "1f", "2/3", "1/3", 0.5], ["Cl", "2h", "1/3", "2/3", 0.3709], ["Cl", "2i", "2/3", "1/3", 0.1369]]}}, "notes_on_the_results": {"notes": ["Through its 3 H and 6 Cl, La shares faces with 6 La. Through its 3 H and 6 Cl, Gd shares faces with 6 Gd.", "The strongest bonds, judged by their lengths, form layers, and the shortest contact between those is Cl–Cl at 3.68 Å.", "The formation energy is relative to double hcp La, ferromagnetic hcp Gd, H₂ molecules and Cl₂ molecules."]}, "run_times": {"relaxation_and_ground_state": ["The learned potential PET-OMat, first guess at the structure, which DFT may not use (8 atoms): 9 s on 4 vCPUs (AMD EPYC).", "r²SCAN+rVV10 single point, 6 runs (spin-polarised): from 8 s (8 atoms, 72 k-points, light settings) to 13 s (16 atoms, 36 k-points, light settings) on 4 vCPUs (AMD EPYC), summing to 60 s.", "r²SCAN+rVV10 single point (32 atoms, 24 k-points, spin-polarised, light settings): 14 s on 16 vCPUs (Intel Xeon).", "r²SCAN+rVV10 relaxation, 2 runs (8 atoms, 72 k-points, spin-polarised): 10 s (2 steps) and 26 s (8 steps) on 4 vCPUs (AMD EPYC).", "r²SCAN+rVV10 relaxation, 4 runs (spin-polarised, 2 steps): from 5 s (8 atoms, 300 k-points) to 68 s (32 atoms, 144 k-points) on 16 vCPUs, summing to 2.4 min.", "r²SCAN+rVV10 single point with band energies, 2 runs (32 atoms, 144 k-points, spin-polarised): 96 s (bands at 20 k-points) and 2.1 min (bands at 40 k-points) on 16 vCPUs (Intel Xeon).", "Together these used 1.8 vCPU-hours."]}}